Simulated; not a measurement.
{"fragment": "N2H4", "formula": "H4N2", "covered_by": "PhEt*, 2 in the cell, or 1.3 a nm²", "abbreviations": {"PhEt": "ethylbenzene, C8H10"}, "face": "Ru(0001)", "about": "Part of a network of reactions for the thermal atomic layer deposition of Ru on itself. The slab was cut from the crystal at rev-vdW-DF2's lattice (a = 2.711, c = 4.276 Å), and is 6.4 Å thick, with its lowest 50% of atoms held. In rev-vdW-DF2's tests of this slab with Cl, CO and an adatom, a finer k-mesh than the energies' moved an energy of adsorption by up to 0.01 eV (0.5%), a wider cell (where the site was the same) by 0.01 eV (0.6%), and more held layers by 0.07 eV (3.3%), where the percentages are of those energies' mean size.", "method": "Plane-wave PAW DFT in our DFT code. rev-vdW-DF2 made the structures and vibrations, from starts that learned potentials proposed, and r²SCAN+rVV10, optB88-vdW and RPBE are single points on those structures. optB88-vdW is close kin to rev-vdW-DF2, so their agreement shows little. RPBE has no dispersion, so it binds large fragments too weakly, to the slab and to each other. A star marks what is adsorbed. Energies are electronic, with no zero-point energy unless they say so. PET-MAD ran with D3 dispersion. The slab is Ru100, with its lowest 50 atoms held, in a cell of 1.59 nm² by 25 Å, with a dipole correction. Its k-mesh is 2×2 shifted for structures and 3×3 shifted for energies, which are extrapolated from a Gaussian smearing of 0.2 eV. Each energy had a search for lower electronic states. rev-vdW-DF2's also tested for a magnet, and the other methods have spin only where it found one. In a bond or a structure the slab's atoms are marked (s) and the layer's (l), and z is from the slab's highest atom under the layer alone. Atoms count as bonded within 1.22 times the sum of their covalent radii plus 0.1 Å, and hollows of different stacking aren't told apart. Wavenumbers are with the slab held still, so by the reduced mass the stretch of a bond to one of its atoms is too low, by up to about half where that atom is much the lighter. The layer is held still too, so the stretch of a heavy atom's bond to one of its light atoms can be several times too low. The layer's copies are spectators, and whatever the equation names is added to them. Every structure has that same count, which stay whole on the slab but are arranged anew, and its energy is taken against the layer alone, as its own search arranged it, which needn't be the lowest way. What is added can squeeze the spectators into the rest of a small cell, which can cost more than on a wide face at this coverage. Only a metal atom that is added, bare or in a complex, may bond to spectators, and not if one of its ligands is their like. Any other bond to one counts as another species, and so as another step. Whether such a layer would form, or last at a process's temperature, isn't tested here.", "the_layer_alone_in_rev-vdW-DF2": {"copies_by_their_bonds": {"C to 1 Ru (×5)": 2}}, "known_errors": ["Against 9 binding energies of H, O and small molecules on Ru, Rh and Ir, derived from measurements, the mean absolute error was 0.33 eV (29% of the mean size) in rev-vdW-DF2, 0.49 (43%) in r²SCAN+rVV10, 0.33 (29%) in optB88-vdW and 0.29 (25%) in RPBE. In rev-vdW-DF2, all of them were too strong. RPBE's error is mostly that of NH₃ and two alkanes, which it binds too weakly or not at all. In rev-vdW-DF2, 7 differences between them of over 0.2 eV (0.61 on average) were 25% off, and 100% had the right sign. So rev-vdW-DF2 missed our pass mark (0.2 eV and 25%, with differences under 50% off and 85% right in sign). Trends between faces are barely tested. No measured case had a halogen, a precursor or a large ligand, or was on Mo or a compound.", "That check is of clean faces. Among spectators only two values were checked, water's binding among O on Ru and CO's barrier to burning among O on Rh (with 0.44 of a layer, against the measured 0.5), and the mean absolute error was 0.18 eV (20% of the mean size) in rev-vdW-DF2, 0.33 (37%) in r²SCAN+rVV10, 0.18 (21%) in optB88-vdW and 0.27 (30%) in RPBE. These are too few for a pass.", "A lower arrangement may exist. A fragment that is no step's reactant has seldom had such a start.", "Of 161 random states and tops on covered faces, a search twice as long from another seed found one lower by over 0.1 eV for 29 (18%), by 1.12 eV at most, and only a higher one for 25. It found one for 1 of the 2 that had none.", "In 14 random cases with no spin in the narrower cells, VASP's r²SCAN+rVV10 gave the saddles' heights over their two ends within 0.008 eV of this program's on average (1.0% of their mean size), and 0.04 eV at worst."], "search": "The learned potential PET-MAD relaxed 73 starts, and then 32 changes to the lowest. Another learned potential relaxed the lowest again. DFT relaxed 4 of the proposed structures.", "reaction": "N2H4(g) → N2H4*", "its_energy_eV": {"covered": {"rev-vdW-DF2": -1.34, "r²SCAN+rVV10": -1.48, "optB88-vdW": -1.29, "RPBE": -0.36, "range": "1.12 eV, 100% of their mean size (0.19 eV without RPBE)", "signs": "agree"}, "clean": {"rev-vdW-DF2": -1.74, "r²SCAN+rVV10": -1.91, "optB88-vdW": -1.68, "RPBE": -0.78}}, "rise_from_the_clean_face_eV": {"rev-vdW-DF2": 0.4, "r²SCAN+rVV10": 0.43, "optB88-vdW": 0.38, "RPBE": 0.42, "range": "0.05 eV, 12% of their mean size (0.05 eV without RPBE)", "signs": "agree"}, "in_rev-vdW-DF2": {"bonded": "N to 1 Ru (×2)", "bonded_on_the_clean_face": "N to 1 Ru (×2)", "bonds_to_the_slab_Å": {"N1–Ru(s)": [2.21], "N4–Ru(s)": [2.19]}, "own_bonds_Å": {"N1–H2": 1.03, "N1–H3": 1.03, "N1–N4": 1.47, "N4–H5": 1.03, "N4–H6": 1.03}, "bader_charge_e": 0.12, "bader_charges_e": {"N1": -0.69, "H2": 0.37, "H3": 0.37, "N4": -0.69, "H5": 0.37, "H6": 0.38}, "work_function_eV": {"the_layer_alone": 3.92, "with_it": 3.39}, "wavenumbers_cm-1": "123 147 173 308 400 477 506 843 1018 1030 1119 1316 1516 1525 3219 3229 3327 3334", "to_the_nearest_spectators_Å": ["H2–H(l) 2.89", "H3–H(l) 3.00"], "structure_Å": "N1 0.00 0.00 2.09; H2 0.93 0.38 2.34; H3 -0.29 -0.71 2.78; N4 -0.95 1.13 2.07; H5 -0.69 1.84 2.76; H6 -1.89 0.75 2.27; Ru(s) 0.25 -0.61 -0.02; Ru(s) -1.08 1.73 -0.04; H(l) 3.47 -0.99 2.32; H(l) -1.54 -3.43 2.61"}, "notes": ["Some of the clean face's values are from a cell of another width."], "run_times": ["a search for a fragment's layers with the learned potential PET-MAD (208 atoms): 3,954 s on 16 vCPUs (AMD EPYC).", "anneals by molecular dynamics, and relaxations with a learned potential, and not DFT (136 atoms): 114 s on one shared H100.", "relaxations with a learned potential, and not DFT, 2 runs (136 to 142 atoms): 2 s each on one shared H100.", "rev-vdW-DF2 relaxation of a slab in our DFT code, 8 runs (136 to 142 atoms): 252 to 2,840 s each on 16 vCPUs (AMD EPYC, Intel Xeon).", "rev-vdW-DF2 single point on a slab in our DFT code, with a search for lower electronic states, 3 runs (136 to 142 atoms): 80 to 1,017 s each on 16 vCPUs (AMD EPYC).", "a search for a fragment's poses with the learned potential PET-MAD (106 atoms): 143 s on 16 vCPUs (AMD EPYC).", "a search for a fragment's poses among spectators with the learned potential PET-MAD (142 atoms): 766 s on 16 vCPUs (AMD EPYC).", "r²SCAN+rVV10 single point on a slab in our DFT code, with a search for lower electronic states, 2 runs (136 to 142 atoms): 361 to 437 s each on 16 vCPUs (AMD EPYC).", "optB88-vdW single point on a slab in our DFT code, with a search for lower electronic states, 2 runs (136 to 142 atoms): 120 to 267 s each on 16 vCPUs (AMD EPYC, Intel Xeon).", "RPBE single point on a slab in our DFT code, with a search for lower electronic states, 2 runs (136 to 142 atoms): 109 to 126 s each on 16 vCPUs (AMD EPYC).", "rev-vdW-DF2 force constants of an adsorbate by finite differences in our DFT code (142 atoms): 3,263 s on 16 vCPUs (Intel Xeon)."]}